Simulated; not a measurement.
{"title": "Selective deposition: MoOCl₄ [tetrachlorooxomolybdenum] on a layer of the inhibitor Si(nPr)(OMe)₃ [trimethoxy(propyl)silane] on bare Mo(110)", "layer": {"each_molecule_binds_by": "Si(nPr)(OMe)₃ → SiC₅H₁₃O₂* + CH₂O* + ½ H₂", "molecules_in_the_full_cell": 3, "molecules_per_nm2": 2.0, "note": "The layer is taken as given here, whether or not it would form and last at a process's temperature."}, "notation": "A star marks what is bound to the surface, and an inhibitor's group is written as its formula in square brackets.", "series": [{"series": "Selective deposition: MoOCl₄ [tetrachlorooxomolybdenum] on a layer of Si(nPr)(OMe)₃ [trimethoxy(propyl)silane] on each surface", "what_changes": "the surface"}, {"series": "Selective deposition: each precursor on a layer of Si(nPr)(OMe)₃ [trimethoxy(propyl)silane] on bare Mo(110)", "what_changes": "the precursor"}, {"series": "Selective deposition: MoOCl₄ [tetrachlorooxomolybdenum] on a layer of each inhibitor on bare Mo(110)", "what_changes": "the inhibitor"}], "method": {"slab": "The slab was cut from the bulk crystal, with 4 atomic layers. The lowest 2 are held at the bulk's places. Its pattern was then repeated in a wider cell. Learned potentials proposed the layer's packing. For this record DFT relaxed all but the 44 held atoms of the slab's 163 (Mo₈₈Si₃C₁₈H₄₅O₉), in a periodic cell of 12.96 by 13.34 Å at 117° (1.54 nm²) that is 27.5 Å high. Those atoms and that height are the full layer's.", "dft": "Plane-wave PAW DFT, with a cutoff of 540 eV (around which the plane waves fade out), a 2×2 mesh of k-points shifted from Γ by 0.5 and 0.5 of a step, Gaussian smearing of 0.2 eV and a dipole correction. Each gas is one molecule in a box, at the same cutoff. Structures were converged on r²SCAN+rVV10's own forces, to 0.05 eV/Å, or at worst 0.1, unless a doubt says otherwise, by our optimiser, in which a learned potential only chooses the next point. Each energy is then a single point with a search for lower electronic states, magnetic ones included. The values in optB88-vdW and rev-vdW-DF2 are such single points on r²SCAN+rVV10's structures, and not those methods' own minima or saddles.", "search": "The structures were proposed by the potential PET-MAD (PET-MAD-S 1.6, learned from r²SCAN without spin), with D3(BJ) added. For binding, the whole precursor was dropped on the layer from up to 32 starts, and the lowest were briefly annealed with the layer. A reaction's own start counts as bound too, unless the potential's way in to it has a hump that would hinder it. A lower start behind such a hump is noted, or listed as a reaction if it binds by over 1.8 eV. Each search's energies count from the lowest, in DFT, of a few forms of the layer alone, among them any lower one that it had itself made. These reactions were searched, unless a note says otherwise: the sort that is fastest on the clean face and up to two others, at the roomiest places that the layer leaves, and the likeliest of a few sorts of attack on the inhibitor. For each, the precursor was lowered into the layer from up to 32 starts, held with its bonds half made, and annealed. The lowest structures were climbed to saddles, or scanned along those bonds. Where the top was low, the precursor was also drawn back out by stages, to look for a higher point on its way in. DFT then converged the best path's top and its products, but didn't follow the path between them. A saddle has a negative curvature in DFT along the reacting bonds, and may have soft unstable motions besides. Where none was reached, the top is a structure that springs held, without the springs' energy, which can lie above or below the true saddle. Where the way in has a top too, the values are for the one whose free energy at 500 K is estimated to be higher, and each rate takes whichever is higher by its own method and temperature. A second learned potential also annealed some of the best structures, and its structure is used where DFT found that clearly lower. A lower pose or path, or another reaction altogether, may exist.", "states": "All of these are r²SCAN+rVV10's, unless a key names another method. An atom's number is its place in the cell, and a bonded neighbour is any atom within about 1.3 times the sum of the covalent radii, which at a saddle can be a mere contact. Energies count from the surface before the step, with any arriving gas far away. Atoms' moments are Hirshfeld's. The dipole is the whole cell's, and is positive where its positive end is on top. The room above a site is the mean distance to the inhibitors' nearest heavy atom from points 1.5, 3 and 4.5 Å above it, each counted up to 6 Å. Positions are those of the precursor and the atoms that hold it, with the vacuum along +z.", "rates": "Rates are by transition-state theory, from each named method's energies on r²SCAN+rVV10's structures, with a value for each temperature. The spread is the range of the methods' logarithms. rev-vdW-DF2 and optB88-vdW are close kin, so their agreement shows little. Gases are ideal, with their translation, rigid rotation, symmetry number and spin. Vibrations from the clean face are r²SCAN+rVV10's harmonic ones for the same sort of state without the inhibitor, so they leave out any entropy that crowding takes. Estimated vibrations come from a rule of ours, which turns a gas's rigid motions into soft vibrations and is fitted to calculated ones, so their prefactors are only typical ones. On 919 calculated states, most of them outside that fit, it misses the free energy's thermal part by 12% on average (about 13-fold in a rate at 280 °C), and by far more with bulky ligands, so it's shifted to match a like calculated state where there is one. Every site is taken to cover 0.2 nm², to match the calculated one, to ignore its neighbours and to trap each molecule that strikes it while it's empty. Desorption follows from that by detailed balance. “At once” marks a constant over kT/h, about 10¹³ s⁻¹, where this theory fails and no spread is given. A reaction's rate is how fast an unreacted site is converted for good, if that were its only reaction. A product can fall back until its by-product leaves, or until a further step uses it up, which is assumed to take a second. Only the time that a site spends unreacted is counted, so a rate can exceed that step's. A reaction with no barrier, whose product lies below the bound molecule, is taken straight from the gas, with no wait as that molecule, so its rate is an upper limit. The rate includes the wait for a molecule, so it can't exceed the collisions, and methods that all reach that limit may still differ on the barrier. Tunnelling, other conformers and a weakly bound molecule's free gliding are left out, so the spread isn't the whole error. These are single steps on an ideal face, and not rates of growth."}, "known_errors": ["This method's transition states missed our check against measurements: r²SCAN+rVV10 put 18 of 19, mostly of small molecules on silicon and metals, lower against the gas than experiments do, and was off by 0.38 eV on average (76% of their mean size, or 3.7 decades in a rate at 250 °C), and rev-vdW-DF2 by 0.30 eV (59%). A second check judged r²SCAN+rVV10's mean errors by pass marks that we fixed beforehand. Its measurements are mostly of small molecules, and its desorptions mostly of weakly bound ones, near 200 K. The 55 free-energy barriers to desorption from metals were 22% off, mostly too high, which passes, but is no better than guessing one value for all (rev-vdW-DF2 was 30% off, mostly too low, and misses). Without Au and Ag r²SCAN+rVV10's error is 32%, which would miss. The 31 on bare oxides and graphite were 18% off, which passes (rev-vdW-DF2 was 29% off, and misses). The 20 prefactors of desorption were 1.5 decades off, mostly too high, which only just passes, but is no better than guessing one value for all. The 16 free-energy barriers to a first reaction on metals were 26% off, mostly too low, which misses (rev-vdW-DF2 was 26% off, mostly too low, and misses). The 14 free-energy barriers to a layer's decomposition on metals were 51% off, mostly too high, which misses, and is no better than guessing one value for all (rev-vdW-DF2 was 50% off, and misses). The worst was four times too high, in a perfect layer that left its fragments no free site, and 3 more layers gave no value. The 10 chances that a precursor reacts at a collision were 4.2 decades off, too high in 8, which misses, and is no better than guessing one value for all (rev-vdW-DF2 was 4.0 decades off, too high in 8, and misses). About half of those references are our estimates from the dose that saturates a face, whereas the calculation is for its best site. The 12 chances that H₂ or CH₄ reacts at a collision with a metal were 1.6 decades off, too high in 12, which passes (rev-vdW-DF2 was 1.0 decades off, too high in 10, and passes). The 43 full layers' densities were 27% off, which misses. On metals the outcome was right for 42 of 43 molecules that react on heating, and 18 of 27 that leave whole, which misses. Another 5 of its slowest cases hadn't ended. No rate was checked for a precursor of Mo, Ru or Hf, on a native oxide, or for any precursor on a layer.", "The layer is one packing in a small periodic cell, on an ideal slab, and a missing molecule repeats in every cell. A real layer has a range of gaps, and boundaries and dirt, and can spread aside to make room. A co-reactant can also change it, as by hydrolysing a silane's remaining ligands. So these numbers don't say whether a real film grows. No barrier in a layer has been checked against a measurement.", "Forty cases on layers were searched again, from another seed and with twice the effort. In r²SCAN+rVV10, 76 bound states moved by 0.06 eV on average (5% of the binding), and three were lower by 0.2 to 0.9 eV. 126 reactions' tops moved by 0.15 eV (13% of their mean distance from the gas's level): 12 were lower by 0.2 to 1.3 eV, and 14 higher by 0.2 to 1.0. So the fastest rate at 250 °C moved over a hundredfold on 17 of 75 faces. Both searches share their potentials and their rules for sites, and can miss the same path.", "Outside the rates, energies are electronic ones, extrapolated to no smearing, with no zero-point, thermal or entropy terms and no spin–orbit coupling. They hold for this slab and coverage, and the slab's size wasn't varied for this case.", "These are calculated steps on ideal slabs, and no forecast of whether or where a film grows, even where the methods agree. A rule that we built on such steps called 22 of 50 published cases of selective deposition rightly (44%), where always saying “no selectivity” gets 25."], "on_the_full_layer": {"the_layer_alone": {"room_above_the_roomiest_site_Å": 2.8, "work_function_eV": 2.99, "dipole_e_Å": 1.58}, "binding": {"value": {"quantity": "adsorption energy of the whole precursor, which is negative where it binds", "eV": {"r²SCAN+rVV10": -4.06, "optB88-vdW": -3.38, "rev-vdW-DF2": -3.48}, "agreement": "The slab's 3 methods with dispersion agree on the sign, and span 0.68 eV, or 17% of r²SCAN+rVV10's value."}, "held_by": "bonding of its Mo to the face's Mo, bonding of its O to the face's Mo and bonding of its Cl to the face's Mo", "shortest_distances_Å": {"its O to the face's Mo": 2.02, "its Mo to the face's Mo": 2.68}, "height_of_its_Mo_above_the_undisturbed_layer's_highest_heavy_atom_Å": -3.3, "bader_charge_of_the_bound_molecule_e": -2.41}, "reactions": [{"sort": "scission of its Mo–Cl bond", "equation": "MoOCl₄ → MoOCl₃* + Cl*", "outcome": "DFT converged a saddle.", "doubts": ["Some of these results are doubtful; see the notes after them."], "values": [{"quantity": "energy of the saddle, from the layer and the gas apart", "eV": {"r²SCAN+rVV10": -3.89, "optB88-vdW": -3.26, "rev-vdW-DF2": -3.33}, "agreement": "The slab's 3 methods with dispersion agree on the sign, and span 0.63 eV, or 16% of r²SCAN+rVV10's value."}, {"quantity": "barrier, from the bound precursor to the saddle", "eV": {"r²SCAN+rVV10": 0.18, "optB88-vdW": 0.12, "rev-vdW-DF2": 0.14}, "agreement": "The slab's 3 methods with dispersion span 0.06 eV, or 33% of r²SCAN+rVV10's value."}, {"quantity": "reaction energy with all the products on the surface, from the layer and the gas apart", "eV": {"r²SCAN+rVV10": -4.11, "optB88-vdW": -3.32, "rev-vdW-DF2": -3.43}, "agreement": "The slab's 3 methods with dispersion agree on the sign, and span 0.79 eV, or 19% of r²SCAN+rVV10's value."}], "states": [{"state": "the reaction's top", "energy_eV": -3.89, "lengths_Å": {"Mo164–Cl166": 2.46, "Mo164–Mo85": 3.77, "Cl166–Mo86": 2.51}, "height_of_its_Mo_above_the_undisturbed_layer's_highest_heavy_atom_Å": -3.3, "bonded_neighbours_Å": {"Mo85": "O165 1.99, C110 2.40, 10 Mo at 2.61 to 3.25", "Mo86": "O165 2.03, Cl166 2.51, 11 Mo at 2.63 to 3.15", "Mo164": "O165 2.01, Cl167 2.43, Cl169 2.46, Cl166 2.46, Cl168 2.57, Mo86 2.63, Mo81 2.63, Mo82 3.02", "Cl166": "Mo164 2.46, Mo86 2.51, Mo87 2.63, Mo68 2.89"}, "bader_charges_e": {"Mo85": 0.56, "Mo86": 0.41, "Mo164": 1.26, "Cl166": -0.61}, "moments_muB": {"cell": 0.48, "Mo85": -0.01, "Mo86": -0.04, "Mo164": 0.58, "Cl166": 0.02}, "work_function_eV": 3.81, "dipole_e_Å": 0.87}, {"state": "the products on the surface", "energy_eV": -4.11, "lengths_Å": {"Mo164–Cl166": 3.29, "Mo164–Mo85": 3.24, "Cl166–Mo86": 2.48}, "height_of_its_Mo_above_the_undisturbed_layer's_highest_heavy_atom_Å": -3.4, "bonded_neighbours_Å": {"Mo85": "O165 2.04, C110 2.37, 11 Mo at 2.56 to 3.24", "Mo86": "O165 2.07, Cl166 2.48, 11 Mo at 2.59 to 3.19", "Mo164": "O165 1.96, Cl167 2.38, Cl169 2.45, Cl168 2.57, Mo81 2.45, Mo86 2.59, Mo85 3.24, Mo82 3.46", "Cl166": "Mo86 2.48, Mo68 2.50, Mo87 2.59"}, "bader_charges_e": {"Mo85": 0.52, "Mo86": 0.45, "Mo164": 1.25, "Cl166": -0.64}, "moments_muB": {"cell": 0.58, "Mo85": 0.02, "Mo86": -0.06, "Mo164": 0.57, "Cl166": 0.01}, "work_function_eV": 3.72, "dipole_e_Å": 0.96}], "positions_Å": {"the reaction's top": "Mo68 -2.68 -0.61 12.60; Mo76 5.34 1.12 12.65; Mo77 4.93 -1.75 12.75; Mo81 2.67 0.56 12.58; Mo85 0.52 2.79 12.66; Mo86 -0.01 -0.01 12.63; Mo87 -0.42 -2.75 12.82; Mo164 1.47 -0.16 14.81; O165 0.41 1.37 14.05; Cl166 -0.83 -1.05 14.77; Cl167 1.94 -1.64 16.68; Cl168 4.02 -0.03 14.57; Cl169 2.00 1.61 16.43"}, "notes_on_the_results": {"doubts": ["Its saddle wasn't followed down to the reactants and the products.", "The search moved inhibitors by up to 2.2 Å across the face, and the energies include that. No barrier to those moves was calculated, so the layer may block more than this shows."]}}], "not_searched": ["No further reaction was searched, since in the learned potential the precursor reacts freely with the face itself."], "note_on_the_rates": "The bound precursor hardly leaves at these temperatures, so its metal is taken up however slowly it then reacts.", "rates": {"celsius": [250, 400, 550], "gas_pressure_Pa": 10, "log10_collisions_with_a_site_per_second": [4.2, 4.1, 4.1], "the_whole_molecule": {"vibrations": "estimated", "entropy_of_adsorption_J_per_mol_K_at_400_C_and_1_bar": -185, "desorption": {"log10_prefactor_per_second_at_400_C": 17.6, "arrhenius_activation_energy_eV_at_400_C": {"r²SCAN+rVV10": 3.93, "rev-vdW-DF2": 3.35, "optB88-vdW": 3.25}, "log10_rate_constant_per_second": {"r²SCAN+rVV10": [-20.4, -11.9, -6.5], "rev-vdW-DF2": [-14.7, -7.5, -3.0], "optB88-vdW": [-13.8, -6.8, -2.3], "spread": [6.6, 5.1, 4.2]}}, "log10_share_of_sites_taken_if_it_did_not_react": {"r²SCAN+rVV10": [0.0, 0.0, 0.0], "rev-vdW-DF2": [0.0, 0.0, 0.0], "optB88-vdW": [0.0, 0.0, 0.0], "spread": [0.0, 0.0, 0.0]}}, "reactions": [{"equation": "MoOCl₄ → MoOCl₃* + Cl*", "note": "By r²SCAN+rVV10 at 250 °C its product mostly falls back, so its rate rests on the assumed further step, and would be higher if that is quicker.", "vibrations": "from the clean face and estimated", "over_its_transition_state_from_the_bound_molecule": {"log10_prefactor_per_second_at_400_C": 13.2, "arrhenius_activation_energy_eV_at_400_C": {"r²SCAN+rVV10": 0.24, "rev-vdW-DF2": 0.2, "optB88-vdW": 0.18}, "log10_rate_constant_per_second": {"r²SCAN+rVV10": [10.9, 11.4, 11.8], "rev-vdW-DF2": [11.3, 11.7, 12.0], "optB88-vdW": [11.5, 11.9, 12.1], "spread": [0.6, 0.5, 0.3]}}, "log10_reverse_rate_constant_per_second": {"r²SCAN+rVV10": [10.5, 11.1, 11.5], "rev-vdW-DF2": [11.8, 12.1, 12.3], "optB88-vdW": [12.1, 12.3, 12.5], "spread": [1.6, 1.2, 1.0]}, "log10_rate_of_first_reaching_its_product_per_site_per_second": {"r²SCAN+rVV10": [4.2, 4.1, 4.1], "rev-vdW-DF2": [4.2, 4.1, 4.1], "optB88-vdW": [4.2, 4.1, 4.1], "spread": [0.0, 0.0, 0.0]}, "log10_rate_per_site_per_second": {"r²SCAN+rVV10": [0.5, 0.4, 0.3], "rev-vdW-DF2": [-0.5, -0.4, -0.3], "optB88-vdW": [-0.5, -0.4, -0.3], "spread": [1.0, 0.8, 0.6]}}]}}, "on_the_layer_with_one_molecule_missing": {"the_layer_alone": {"room_above_the_roomiest_site_Å": 3.9, "work_function_eV": 3.28, "dipole_e_Å": 1.34}, "binding": {"doubts": ["Some of these results are doubtful; see the notes after them."], "value": {"quantity": "adsorption energy of the whole precursor, which is negative where it binds", "eV": {"r²SCAN+rVV10": -6.64, "optB88-vdW": -6.04, "rev-vdW-DF2": -6.0}, "agreement": "The slab's 3 methods with dispersion agree on the sign, and span 0.64 eV, or 10% of r²SCAN+rVV10's value."}, "held_by": "bonding of its Mo to the face's Mo, bonding of its O to the face's Mo and bonding of its Cl to the face's Mo", "shortest_distances_Å": {"its O to the face's Mo": 2.0, "its Mo to the face's Mo": 2.56}, "height_of_its_Mo_above_the_undisturbed_layer's_highest_heavy_atom_Å": -3.2, "bader_charge_of_the_bound_molecule_e": -2.41, "notes": ["In optB88-vdW the atoms' moments differ much from r²SCAN+rVV10's in the bound precursor.", "In rev-vdW-DF2 the atoms' moments differ much from r²SCAN+rVV10's in the bound precursor."], "notes_on_the_results": {"doubts": ["The search took the layer to a lower form. Relaxed alone in r²SCAN+rVV10, it lies 0.23 eV lower for the bound precursor, and that energy counts from it. No barrier to the layer's change was calculated."]}}, "reactions": [{"sort": "scission of its Mo–Cl bond", "equation": "MoOCl₄ → MoOCl₃* + Cl*", "outcome": "The learned potential found no barrier to the change of bonds, and DFT didn't test that.", "values": [{"quantity": "reaction energy with all the products on the surface, from the layer and the gas apart", "eV": {"r²SCAN+rVV10": -7.64, "optB88-vdW": -6.89, "rev-vdW-DF2": -6.92}, "agreement": "The slab's 3 methods with dispersion agree on the sign, and span 0.75 eV, or 10% of r²SCAN+rVV10's value."}], "states": [{"state": "the products on the surface", "energy_eV": -7.64, "lengths_Å": {"Mo139–Cl142": 3.58, "Mo139–Mo87": 2.82, "Cl142–Mo87": 2.58}, "height_of_its_Mo_above_the_undisturbed_layer's_highest_heavy_atom_Å": -3.3, "bonded_neighbours_Å": {"Mo87": "Cl142 2.58, Cl144 2.72, 11 Mo at 2.67 to 3.29", "Mo139": "O140 2.06, Cl143 2.36, Cl141 2.52, Cl144 2.56, Mo82 2.55, Mo86 2.62, Mo87 2.82, Mo81 2.96", "Cl142": "Mo67 2.45, Mo83 2.58, Mo87 2.58"}, "bader_charges_e": {"Mo87": 0.33, "Mo139": 0.97, "Cl142": -0.65}, "work_function_eV": 3.7, "dipole_e_Å": 0.97}], "positions_Å": {"the products on the surface": "Mo67 6.02 6.38 12.60; Mo68 4.20 11.29 12.58; Mo77 11.85 10.29 12.75; Mo81 9.54 12.49 12.68; Mo82 9.21 9.71 12.65; Mo83 8.76 7.04 12.60; Mo85 7.34 14.62 12.69; Mo86 6.79 11.89 12.59; Mo87 6.60 9.21 12.82; Mo139 8.05 10.82 14.62; O140 7.98 12.79 14.05; Cl141 10.44 10.05 14.89; Cl142 7.11 7.37 14.56; Cl143 7.85 9.86 16.78; Cl144 5.50 10.80 14.73"}}, {"sort": "the reaction of a pose as DFT relaxed it", "equation": "MoOCl₄ → its products* (Mo–Cl parted)", "outcome": "A pose that the learned potential had reached from the gas, with springs keeping the precursor whole, reacted as DFT relaxed it. No barrier before that pose was searched for.", "values": [{"quantity": "reaction energy with all the products on the surface, from the layer and the gas apart", "eV": {"r²SCAN+rVV10": -7.67, "optB88-vdW": -7.03, "rev-vdW-DF2": -7.01}, "agreement": "The slab's 3 methods with dispersion agree on the sign, and span 0.66 eV, or 9% of r²SCAN+rVV10's value."}], "states": [{"state": "the products on the surface", "energy_eV": -7.67, "height_of_its_Mo_above_the_undisturbed_layer's_highest_heavy_atom_Å": -3.5, "bonded_neighbours_Å": {"Mo139": "O140 2.06, Cl143 2.39, Cl141 2.44, Mo68 2.45, Mo87 2.51, Mo86 2.77, Mo69 3.01"}, "bader_charges_e": {"Mo139": 0.89}, "work_function_eV": 3.95, "dipole_e_Å": 0.76}]}], "not_searched": ["No further reaction was searched, since in the learned potential the precursor reacts freely with the face itself."], "note_on_the_rates": "The bound precursor hardly leaves at these temperatures, so its metal is taken up however slowly it then reacts.", "rates": {"celsius": [250, 400, 550], "gas_pressure_Pa": 10, "log10_collisions_with_a_site_per_second": [4.2, 4.1, 4.1], "the_whole_molecule": {"vibrations": "estimated", "entropy_of_adsorption_J_per_mol_K_at_400_C_and_1_bar": -185, "desorption": {"log10_prefactor_per_second_at_400_C": 17.6, "arrhenius_activation_energy_eV_at_400_C": {"r²SCAN+rVV10": 6.51, "rev-vdW-DF2": 5.87, "optB88-vdW": 5.91}, "log10_rate_constant_per_second": {"r²SCAN+rVV10": [-45.1, -31.1, -22.3], "rev-vdW-DF2": [-39.1, -26.4, -18.4], "optB88-vdW": [-39.4, -26.7, -18.6], "spread": [6.0, 4.7, 3.9]}}, "log10_share_of_sites_taken_if_it_did_not_react": {"r²SCAN+rVV10": [0.0, 0.0, 0.0], "rev-vdW-DF2": [0.0, 0.0, 0.0], "optB88-vdW": [0.0, 0.0, 0.0], "spread": [0.0, 0.0, 0.0]}}, "reactions": [{"equation": "MoOCl₄ → MoOCl₃* + Cl*", "note": "No barrier was found on the path to its product, so its rate is an upper limit.", "vibrations": "from the clean face and estimated", "log10_chance_that_a_colliding_molecule_reacts_before_it_leaves": {"r²SCAN+rVV10": [0.0, 0.0, 0.0], "rev-vdW-DF2": [0.0, 0.0, 0.0], "optB88-vdW": [0.0, 0.0, 0.0], "spread": [0.0, 0.0, 0.0]}, "log10_rate_per_site_per_second_if_it_were_the_only_reaction": {"r²SCAN+rVV10": [4.2, 4.1, 4.1], "rev-vdW-DF2": [4.2, 4.1, 4.1], "optB88-vdW": [4.2, 4.1, 4.1], "spread": [0.0, 0.0, 0.0]}}, {"equation": "MoOCl₄ → its products* (Mo–Cl parted)", "note": "No barrier was found on the path to its product, so its rate is an upper limit.", "vibrations": "estimated", "log10_rate_per_site_per_second_if_it_were_the_only_reaction": {"r²SCAN+rVV10": [4.2, 4.1, 4.1], "rev-vdW-DF2": [4.2, 4.1, 4.1], "optB88-vdW": [4.2, 4.1, 4.1], "spread": [0.0, 0.0, 0.0]}}]}}, "run_times": ["annealing of the layer with the learned potential PET-MAD and D3(BJ), 2 runs (138 to 163 atoms): 267 to 391 s each on 16 vCPUs (Intel Xeon).", "search for the precursor's poses on the layer with the learned potential PET-MAD and D3(BJ), 2 runs (144 to 169 atoms): 962 to 1,236 s each on 16 vCPUs (AMD EPYC).", "search for the precursor's reaction in the layer with the learned potential PET-MAD and D3(BJ), 2 runs (144 to 169 atoms): 3,509 to 3,822 s each on 16 vCPUs (AMD EPYC).", "r²SCAN+rVV10 relaxation of a molecule in the DFT code, with the learned potential PET-MAD choosing the steps (6 atoms): 19 s on 8 vCPUs (AMD EPYC).", "r²SCAN+rVV10 single point of a molecule in the DFT code, with a search for lower electronic states (6 atoms): 23 s on 8 vCPUs (AMD EPYC).", "r²SCAN+rVV10 relaxation, with the learned potential PET-MAD choosing the steps, 14 runs (138 to 169 atoms): 183 to 1,380 s each on 16 vCPUs (AMD EPYC, Intel Xeon).", "anneals by molecular dynamics, and relaxations with a learned potential, and not DFT, 3 runs (144 to 169 atoms): 172 to 232 s each on one shared H100.", "r²SCAN+rVV10 single point, with a search for lower electronic states, 9 runs (138 to 169 atoms): 1,269 to 4,593 s each on 16 vCPUs (AMD EPYC, Intel Xeon).", "r²SCAN+rVV10 search for a saddle in the DFT code, with the learned potential PET-MAD choosing the steps, 2 runs (169 atoms): 984 to 1,215 s each on 16 vCPUs (AMD EPYC).", "rev-vdW-DF2 single point, with a search for lower electronic states, 5 runs (138 to 163 atoms): 550 to 959 s each on 16 vCPUs (AMD EPYC, Intel Xeon).", "optB88-vdW single point, with a search for lower electronic states, 5 runs (138 to 163 atoms): 533 to 2,202 s each on 16 vCPUs (AMD EPYC, Intel Xeon).", "rev-vdW-DF2 single point of a molecule in the DFT code, with a search for lower electronic states (6 atoms): 56 s on 8 vCPUs (Intel Xeon).", "optB88-vdW single point of a molecule in the DFT code, with a search for lower electronic states (6 atoms): 19 s on 8 vCPUs (AMD EPYC).", "rev-vdW-DF2 single point, with a search for lower electronic states, 4 runs (144 to 169 atoms): 218 to 840 s each on 32 vCPUs (AMD EPYC, Intel Xeon).", "optB88-vdW single point, with a search for lower electronic states, 4 runs (144 to 169 atoms): 242 to 436 s each on 32 vCPUs (AMD EPYC, Intel Xeon).", "r²SCAN+rVV10 relaxation, with the learned potential PET-MAD choosing the steps (144 atoms): 938 s on 32 vCPUs (AMD EPYC).", "r²SCAN+rVV10 single point, with a search for lower electronic states (144 atoms): 954 s on 32 vCPUs (Intel Xeon)."]}